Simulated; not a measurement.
{"formula": "YSi3N5", "space_group": "P2_12_12_1", "property": "piezoelectric response", "method": {"name": "r²SCAN, from the Berry phases and stresses of strained cells, the Born charges and the vibrations at Γ, at 0 K", "program": "dft", "known_error": "In our tests of r²SCAN on three crystals like wurtzite, d₃₃ was 2 to 20% from the measured one, and a soft crystal's coefficients, or those whose electrons' and atoms' parts largely cancel, can be much further off."}, "notes": ["The coefficients are the independent ones of one domain, in Voigt's notation, with x along a and y in the plane of a and b. e is for a held strain, and d for a free crystal.", "The remaining notes are on the crystal's structure and ground state.", "The gap in r²SCAN is typically 20 to 30% too narrow, by our tests."], "values": {"largest_longitudinal_e_C_per_m2": 0.82, "largest_longitudinal_d_pC_per_N": 4.1, "largest_shear_d_pC_per_N": 11.7, "size_of_hydrostatic_d_pC_per_N": 0.0, "largest_longitudinal_g_mV_m_per_N": 29.9, "largest_thickness_coupling_k2_percent": 1.6, "largest_shear_thickness_coupling_k2_percent": 5.6, "largest_clamped_film_e31f_C_per_m2": 1.18, "largest_harvesting_figure_GPa": 9.2, "e_C_per_m2": {"e14": 1.16, "e25": 0.66, "e36": 0.32}, "d_pC_per_N": {"d14": 11.7, "d25": 6.7, "d36": 2.8}, "elastic_constants_GPa": {"C11": 346, "C12": 103, "C13": 93.2, "C22": 348, "C23": 107, "C33": 248, "C44": 99.1, "C55": 98.8, "C66": 113}}, "structure": {"cell": {"a": 4.715, "b": 7.74, "c": 11.158}, "sites": [["Y", "4a", 0.0034, 0.0536, 0.3201], ["Si", "4a", 0.0039, 0.7914, 0.5824], ["Si", "4a", 0.0318, 0.6626, 0.8354], ["Si", "4a", 0.0412, 0.9634, 0.0399], ["N", "4a", 0.0782, 0.8431, 0.9163], ["N", "4a", 0.1812, 0.8819, 0.1693], ["N", "4a", 0.183, 0.7045, 0.6994], ["N", "4a", 0.2048, 0.4782, 0.9002], ["N", "4a", 0.2275, 0.1452, 0.9839]], "relaxed_in": "r²SCAN", "starting_structure": "a guess, made by putting other elements into another crystal's structure, and relaxing or resizing it with learned potentials"}, "ground_state": {"method": "r²SCAN", "program": "dft", "energy_above_hull_meV_per_atom": 31, "magnetic_order": "none"}, "notes_on_the_results": {"notes": ["The longitudinal e is largest in size along (x, y, z) = (0.58, 0.58, 0.58), at +0.82 C/m². Of that, +0.26 comes from the electrons with the atoms held, and +0.56 from the atoms' shifts, to which the vibration at 98 cm⁻¹ (48% N, 38% Y and 14% Si, by kinetic energy) gives +0.40.", "A plate's most nearly longitudinal thickness vibration has a coupling k² of up to 1.6%, with the plate's normal along (x, y, z) = (0.55, 0.55, 0.64). Along it, the static permittivity with the cell held is 14.6, and the stiffness against stretching is 304 GPa. A shear thickness vibration's k² is up to 5.6%, with the normal along (x, y, z) = (0.71, 0.71, 0.00). Its motion is along (x, y, z) = (0.00, 0.00, 1.00), with an e of 0.91 C/m² in size and a stiffness at zero field of 98.9 GPa. The static permittivity along that normal is 16.0.", "In a film that its substrate holds in the plane, the transverse coefficient e₃₁,f, which is the charge on its faces for a stretch in the plane, is up to 1.18 C/m² in size, with the film's normal along (x, y, z) = (0.92, 0.26, 0.31). With that normal, e₃₁,f is −1.18 C/m² for a stretch along (x, y, z) = (0.03, 0.71, −0.70), against +0.67 for one across that. Of the −1.18, −0.25 comes from the electrons with the atoms held, and −0.93 from the atoms' shifts, to which the vibration at 98 cm⁻¹ (48% N, 38% Y and 14% Si, by kinetic energy) gives −1.00. The harvesting figure e₃₁,f²/ε is up to 9.2 GPa, with the normal along (x, y, z) = (0.88, 0.30, 0.38), where e₃₁,f is 1.17 C/m² in size and the film's relative permittivity is 16.8.", "In size, the largest longitudinal d is 4.1 pC/N, along (x, y, z) = (0.58, 0.58, 0.58). The largest voltage coefficient g of a plate with electrodes on its faces, which is d over the free crystal's permittivity, both along its normal, is 29.9 mV m/N, along (x, y, z) = (0.54, 0.58, 0.61). The largest shear coefficient of any cut is 11.7 pC/N in size, with the field along a, and the shear in the plane normal to the field. The crystal isn't polar, so an equal pressure on all sides gives no polarisation."]}, "run_times": {"this_property": ["r²SCAN DFPT Γ-point phonons, permittivity and Born charges with their ground state (36 atoms, 30 k-points, further k-points of its own for the field's response): 2.4 min on 16 vCPUs (AMD EPYC).", "r²SCAN single point with Berry-phase polarisation, 7 runs (36 atoms, 72 k-points): 57 to 88 s each on 16 vCPUs (AMD EPYC), summing to 8.3 min.", "Together these used 2.9 vCPU-hours."]}}